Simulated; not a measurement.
{"formula": "RbSbB2O6", "space_group": "Cc", "property": "Bader charges", "method": {"name": "r²SCAN, with Bader's analysis of the density", "program": "our DFT code", "known_error": "In our tests on over 100 crystals, our DFT code's and VASP's mean charges of an element differed by 0.01 e in the median, and by about 0.3 e at most, in perchlorates, where our DFT code's match a calculation with all the electrons."}, "notes": ["Sites are numbered by element in the order of the structure's list, and are given only where an element's atoms differ by 0.05 e or more.", "A Bader charge is not an oxidation state: in a salt it's usually smaller, and in an alloy it also counts how the atoms share the space.", "Our own script averages the atoms' charges, and gives any maximum of the density on a bond between two like atoms of a non-metal or metalloid to those atoms.", "The values leave out spin–orbit coupling.", "The remaining notes are on the crystal's structure and ground state.", "The gap in r²SCAN is typically 20 to 30% too narrow, by our tests."], "caution": "The crystal's structure or ground state is in some doubt; see the notes after the results.", "structure": {"cell": {"a": 11.761, "b": 7.181, "c": 7.447, "beta": 125.39}, "sites": [["Rb", "4a", 0, 0.0218, 0], ["Sb", "4a", 0.0923, 0.4862, 0.8337], ["B", "4a", 0.2928, 0.1333, 0.0046], ["B", "4a", 0.3253, 0.2067, 0.5923], ["O", "4a", 0.0939, 0.4187, 0.089], ["O", "4a", 0.1935, 0.2568, 0.8624], ["O", "4a", 0.2463, 0.0513, 0.4768], ["O", "4a", 0.2699, 0.3804, 0.5375], ["O", "4a", 0.4272, 0.1828, 0.154], ["O", "4a", 0.4633, 0.1971, 0.764]], "relaxed_in": "r²SCAN", "starting_structure": "a measured one from the Crystallography Open Database"}, "values": {"mean_charges_e": {"Rb": 0.89, "Sb": 3.2, "B": 2.42, "O": -1.49}, "charges_of_unlike_sites_e": {"O1": -1.3, "O2": -1.5, "O3": -1.65, "O4": -1.49, "O5": -1.5, "O6": -1.49}, "mean_basin_volumes_Å3": {"Rb": 23.6, "Sb": 8.7, "B": 1.7, "O": 15.4}}, "ground_state": {"method": "r²SCAN", "program": "our DFT code", "energy_above_hull_meV_per_atom": 0, "magnetic_order": "none"}, "notes_on_the_results": {"notes": ["The remaining notes are on the crystal's structure and ground state.", "Learned potentials relaxed some other structures of this formula and put them higher, and DFT didn't calculate them, so one may still be lower."]}, "run_times": {"this_property": ["Our DFT code, r²SCAN single point with Bader charges (20 atoms, 144 k-points): 15 s on 16 vCPUs (AMD EPYC)."]}}